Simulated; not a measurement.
{"formula": "RbCdCrF6", "space_group": "Imma", "property": "refractive index and optical absorption", "method": {"name": "r²SCAN+U by independent particles, moved to HSE06's gap, without excitons, local fields, phonons or spin–orbit coupling", "program": "dft", "known_error": "We have no test on magnets, and in our tests on 54 other crystals with direct gaps over 1.2 eV, it missed the refractive index measured below the gap by 3% on average."}, "notes": ["In a magnet one shift for all transitions is crude, and those within an ion's own shell, which colour many such crystals, are missing.", "The onsets share the error of HSE06's gap. In our tests on 44 magnetic insulators of 3d metals, HSE06 missed the measured gap, mostly an edge of absorption, by 0.7 eV on average, and was usually too wide.", "The remaining notes are on the crystal's structure and ground state.", "In our tests on five chlorides and bromides, the gap in r²SCAN with a U was up to 1.5 eV too narrow. We have tested no fluoride, whose gap may be several eV too narrow.", "r²SCAN+U can choose the wrong magnetic order, or give one to a crystal that really has none."], "caution": "Some of these results are doubtful; see the notes after them.", "values": {"refractive_index_at_long_wavelengths": 1.5, "electronic_permittivity": 2.26, "refractive_index_at_589_nm": 1.51, "refractive_index_at_589_nm_by_polarisation": {"along a": 1.5, "along b": 1.52, "along c": 1.52}, "birefringence_at_long_wavelengths": 0.024, "birefringence_at_589_nm": 0.026, "abbe_number": 68, "onset_of_direct_absorption_at_1_per_μm_eV": 6.17, "onset_above_band_gap_eV": 1.07, "onset_of_direct_absorption_at_10_per_μm_eV": 7.76, "direct_absorption_at_589_nm_per_μm": 0, "efficiency_of_an_ideal_solar_cell_0.5_μm_thick_by_direct_absorption_percent": 0.0}, "structure": {"cell": {"a": 7.359, "b": 7.462, "c": 10.142}, "sites": [["Rb", "4e", 0, 0.25, 0.5983], ["Cd", "4a", 0, 0, 0], ["Cr", "4c", 0.25, 0.25, 0.25], ["F", "4e", 0, 0.25, 0.2031], ["F", "4e", 0, 0.25, 0.8941], ["F", "16j", 0.2307, 0.0705, 0.3818]], "relaxed_in": "r²SCAN+U (U = 1 eV on Cr)", "starting_structure": "a calculated one from the Alexandria database"}, "ground_state": {"method": "r²SCAN+U", "program": "dft", "energy_above_hull_meV_per_atom": 16, "magnetic_order": "antiferromagnetic"}, "notes_on_the_results": {"notes": ["Every transition is moved up by 1.63 eV, which makes the least direct gap 5.10 eV, as in HSE06. That is also its band gap.", "The transition across r²SCAN+U's least direct gap, at Γ, is forbidden or nearly so: its Kane energy 2|p|²/m is under 0.01 eV. The first transition at that point whose mean Kane energy is 1 eV or more lies 2.62 eV higher.", "Direct absorption that is under 1 per μm, but can still matter in a thick piece, begins at the least direct gap of 5.10 eV.", "Some polarisation reaches 1 per μm at 5.74 eV, but from 5.99 to 6.15 eV none does, and only at 6.26 eV do they all. By axis, it is first reached at 5.74 eV along a, 6.16 eV along b and 6.15 eV along c. In between, the strongest absorption falls back to 0.86 per μm, at 6.12 eV.", "Up to 12 eV, the mean ε₂, smoothed by 0.1 eV, has peaks of 2.6 at 9.3 eV and 1.7 at 10.9 eV.", "A weaker band lies below the main absorption, and the onset at 1 per μm may be either's."]}, "run_times": {"this_property": ["HSE06 single point with band energies (18 atoms, 3×3×3 k-mesh, bands at 4 k-points, spin-polarised): 49 s on 16 vCPUs (Intel Xeon).", "r²SCAN+U single point with independent-particle optics (18 atoms, 5×5×5 k-mesh, 153 bands, k·p interpolation between the k-points, spin-polarised): 1.7 min on 16 vCPUs (Intel Xeon).", "r²SCAN+U single point with independent-particle optics (18 atoms, 5×5×5 k-mesh, 1 k-point for the optics, 40 empty bands, spin-polarised): 24 s on 16 vCPUs (AMD EPYC).", "Together these used 46 vCPU-minutes."]}}